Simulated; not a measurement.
{"formula": "Ta4MoS8", "space_group": "P6_3/mmc", "property": "electric field gradients and quadrupole couplings", "method": {"name": "r²SCAN", "program": "dft", "known_error": "In our tests on 74 crystals, none a known magnet or with a U, 83 quadrupole couplings lay typically 10% from the measured ones, but small ones can be far off, and in four salts with nearly degenerate d orbitals Fe's Mössbauer splittings were mostly 1.6 to 3 times too large."}, "notes": ["The gradients are for atoms at rest. Vzz is the tensor's principal value of largest size. A coupling is the size of eQVzz/h, for the isotope's tabulated quadrupole moment Q (Stone, IAEA, INDC(NDS)-0833, 2021). A site's number counts its element's sites in the structure's order.", "Spin–orbit coupling is left out, which can move the gradients at and beside Ta. In our tests it moved some heavy elements' by next to nothing, and Bi's in Bi₂Se₃ by over half.", "The gradients are those of the magnetic state, whose order, uneven filling of the orbitals or slight distortion can give a site a gradient or an asymmetry that the structure's symmetry forbids. Where it makes a site's atoms differ, the largest is given. An NQR line leaves out the hyperfine field of that order, which would split it.", "The remaining notes are on the crystal's structure and ground state.", "A non-collinear magnetic order, of which none was calculated, may be lower.", "r²SCAN can give a metal moments that are too large, or that the real one lacks, and can choose the wrong order."], "caution": "Some of these results are doubtful; see the notes after them.", "structure": {"cell": {"a": 6.651, "c": 12.376}, "sites": [["Ta", "2b", 0, 0, 0.25], ["Ta", "6h", 0.4936, 0.9872, 0.25], ["Mo", "2a", 0, 0, 0], ["S", "4f", "1/3", "2/3", 0.1205], ["S", "12k", 0.1677, 0.3354, 0.6243]], "relaxed_in": "r²SCAN", "starting_structure": "a guess, made by putting other elements into another crystal's structure, and relaxing or resizing it with learned potentials"}, "values": {"sites": {"Ta1": {"Vzz_1e21_V_per_m2": -6.67, "asymmetry": 0.01, "isotope": "181Ta", "quadrupole_coupling_size_MHz": 511, "highest_NQR_line_MHz": 110}, "Ta2": {"Vzz_1e21_V_per_m2": -8.41, "asymmetry": 0.39, "isotope": "181Ta", "quadrupole_coupling_size_MHz": 644, "highest_NQR_line_MHz": 136}, "Mo": {"Vzz_1e21_V_per_m2": -2.37, "asymmetry": 0.13, "isotope": "95Mo", "quadrupole_coupling_size_MHz": 1.26, "highest_NQR_line_MHz": 0.376}, "S1": {"Vzz_1e21_V_per_m2": -3.02, "asymmetry": 0.01, "Vzz_axis": "along c", "isotope": "33S", "quadrupole_coupling_size_MHz": 5.06, "highest_NQR_line_MHz": 2.53}, "S2": {"Vzz_1e21_V_per_m2": 2.72, "asymmetry": 0.09, "Vzz_axis": "towards a neighbouring Mo", "isotope": "33S", "quadrupole_coupling_size_MHz": 4.57, "highest_NQR_line_MHz": 2.29}}}, "ground_state": {"method": "r²SCAN", "program": "dft", "energy_above_hull_meV_per_atom": 0, "magnetic_order": "antiferromagnetic"}, "notes_on_the_results": {"notes": ["By Löwdin's projections, S1's p orbital along the axis of Vzz holds 1.56 electrons, and the two across it 1.45 each on average; S2's p orbital along the axis of Vzz holds 1.46 electrons, and the two across it 1.51 each on average. These counts move charge from anions to cations, so they compare only between sites with like neighbours, and to about 0.03 electron. In our tests an imbalance of under 0.2 electron followed the gradient poorly.", "At Ta1, Ta2 and Mo, a coarser mesh of k-points may change the gradient by up to a quarter, or by 0.04 × 10²¹ V/m² where it is small.", "The remaining notes are on the crystal's structure and ground state.", "Spin–orbit coupling takes the ground state's density of states at the Fermi level from 0.13 to 0.10 per eV per atom."]}, "run_times": {"this_property": ["r²SCAN single point with electric field gradients, 2 runs (52 atoms, spin-polarised): 66 s (60 k-points) and 1.9 min (108 k-points) on 16 vCPUs (AMD EPYC).", "r²SCAN single point (52 atoms, 128 k-points, spin-polarised): 3.4 min on 16 vCPUs (AMD EPYC).", "Together these used 1.7 vCPU-hours."]}}